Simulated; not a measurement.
{"title": "SiH₄(g) → SiH₃* + H*, at the two atoms of one dimer (bare Si and bare Si) on Si(001)-2×1, with one C atom in the nearest like top site that isn't bonded to the site", "sort": "dissociative adsorption", "process": "epitaxy on Si from the vapour, or its doping, pretreatment or contamination", "equation": "SiH₄(g) → SiH₃* + H*", "surface": "Si(001)-2×1, with one C atom in the nearest like top site that isn't bonded to the site: rows of dimers, eight to a cell. It is clean. The site is the two atoms of one dimer (Si and Si), which are bare. In the equation, * marks a group on the surface.", "molecules": ["silane"], "series": [{"series": "dissociative adsorption, as a guest atom changes (reaction: SiH₄(g) → SiH₃* + H*; crystal: Si; face: (001)-2×1; cover of the other sites: none; at the two atoms of one dimer (bare Si and bare Si))", "what_changes": "a guest atom", "here": "with one C atom in the nearest like top site that isn't bonded to the site"}, {"series": "dissociative adsorption, as the reaction changes (crystal: Si; face: (001)-2×1; cover of the other sites: none; a guest atom: with one C atom in the nearest like top site that isn't bonded to the site; at the two atoms of one dimer (bare Si and bare Si))", "what_changes": "the reaction", "here": "SiH₄(g) → SiH₃* + H*"}], "method": {"slab": "The slab has 7 atomic layers, and was built at the bulk's r²SCAN+rVV10 lattice constants. Its lowest two layers are held, as is the underside's ending of H. The top's reconstruction and cover were chosen, and weren't tested against others. For this record DFT relaxed all but the 64 held atoms of the slab's 144 (Si₁₁₁CH₃₂), in a periodic cell of 15.37 by 15.37 Å at 90° (2.36 nm²) that is 25 Å high.", "dft": "Plane-wave PAW DFT in our DFT code, with a cutoff of 510 eV (around which the plane waves fade out), the single k-point (0.25, 0.25), Gaussian smearing of 0.02 eV and a dipole correction. Each gas is one molecule in a box, at the same cutoff. Structures were converged on r²SCAN+rVV10's own forces, to 0.03 eV/Å unless a doubt says otherwise, by our optimiser, in which a learned potential only chooses the next point. Each energy is then a single point with a search for lower electronic states, magnetic ones included. The values in HSE06-D3(BJ), rev-vdW-DF2 and RPBE are such single points on r²SCAN+rVV10's structures, and not those methods' own minima or saddles. RPBE has no dispersion term, so can put a state that dispersion binds, as it does a large adsorbed molecule, far too high.", "search": "Paths were searched with the potential PET-MAD (PET-MAD-S 1.6, learned from r²SCAN without spin), with D3(BJ) added. From 2 choices of reacting atoms it relaxed 204 poses with the bonds half made, tried to climb from 21 of them to saddles, and drove the bonds from 20 other starts, and found 15 paths, repeats included. Some of those tries were on this slab with its other bare atoms of group IV capped by H, since the potential can let them catch the fragments. A saddle from there was only a first guess on the bare slab. One of the lowest paths was then tried in DFT. Each saddle has a negative curvature in DFT, and was followed down on both sides. A lower path, or another reaction altogether, may exist. Any barrier between the gas and the path's start wasn't searched for in DFT.", "zero_point_terms": "They are harmonic, from the vibrations of 11 atoms at and around the reacting bonds, with all the others held. Each is for r²SCAN+rVV10's own states, and needn't suit a method whose value is between others.", "warnings": "The optimiser's points go through the program's interface for dynamics, which can warn of a trajectory's energy whenever the search jumps to an unrelated structure. A real change of electronic state at a given structure shows against its single point, and is then listed as a doubt."}, "known_errors": ["This sort of step missed our check against measurements. Against 3 measured activation energies of hydrides' and HCl's sticking on Si(001) and Ge(001), with zero-point terms added and the lowest of our mechanisms for each, r²SCAN+rVV10 was off by 0.33 eV on average (98% of their mean size), and too low in each. On the same structures the error was 0.26 eV (77%) in HSE06-D3(BJ), 0.21 eV (62%) in rev-vdW-DF2, 0.19 eV (57%) in RPBE. An apparent activation energy of sticking is only a rough measure of the saddle's energy from the gas.", "In 94 random steps of this kind, a second search with two to four times the tries found a path more than 0.1 eV lower, or one with no barrier, in 6, where barriers averaged 1.0 eV. Six slower ones hadn't ended, and neither search can find a mechanism that wasn't among its routes.", "On our structures, mostly of non-metals, VASP's single points repeated 133 of r²SCAN+rVV10's barriers to 0.008 eV on average (1% of their mean size), and 159 reaction energies to 0.012 eV (1%). A finer k-mesh moved such values by under 0.01 eV on average (under 1%), and by 0.17 eV at most.", "Energies are electronic ones, extrapolated to no smearing, with no zero-point, thermal or entropy terms and no spin–orbit coupling. They hold for this slab and coverage, and the slab's size wasn't varied for this case."], "reacting_bonds": {"site_and_mechanism": "SiH₃ goes to a surface Si atom and H to the other", "bonds_to_form": ["Si145–Si12", "H146–Si11"], "bonds_to_break": ["Si145–H146"]}, "outcome": "One saddle was found on the path.", "values": [{"quantity": "barrier", "definition": "The energy of the saddle less that of the path's start.", "eV": {"r²SCAN+rVV10": 0.18, "HSE06-D3(BJ)": 0.2, "rev-vdW-DF2": 0.25, "RPBE": 0.23}, "agreement": "The slab's 3 methods with dispersion span 0.07 eV, or 39% of r²SCAN+rVV10's value.", "zero_point_term_to_add_eV": {"r²SCAN+rVV10": -0.01}}, {"quantity": "saddle's energy from the gas", "definition": "The energy of the saddle less that of the reactants apart. It's negative where the saddle lies below the gas's level.", "eV": {"r²SCAN+rVV10": -0.21, "HSE06-D3(BJ)": -0.26, "rev-vdW-DF2": -0.09, "RPBE": 0.23}, "agreement": "The slab's 3 methods with dispersion agree on the sign, and span 0.17 eV, or 81% of r²SCAN+rVV10's value. RPBE, without dispersion, has the opposite sign to r²SCAN+rVV10.", "zero_point_term_to_add_eV": {"r²SCAN+rVV10": 0.02}}, {"quantity": "reverse barrier", "definition": "The energy of the saddle less that of the path's end.", "eV": {"r²SCAN+rVV10": 2.09, "HSE06-D3(BJ)": 2.09, "rev-vdW-DF2": 1.98, "RPBE": 1.96}, "agreement": "The slab's 3 methods with dispersion span 0.11 eV, or 5% of r²SCAN+rVV10's value.", "zero_point_term_to_add_eV": {"r²SCAN+rVV10": -0.03}}, {"quantity": "adsorption energy", "definition": "The energy of the path's start less that of the reactants apart. It's negative where the gas binds, before it reacts. Only places near the reacting sites were searched.", "eV": {"r²SCAN+rVV10": -0.39, "HSE06-D3(BJ)": -0.46, "rev-vdW-DF2": -0.34, "RPBE": 0.0}, "agreement": "The slab's 3 methods with dispersion agree on the sign, and span 0.12 eV, or 31% of r²SCAN+rVV10's value.", "zero_point_term_to_add_eV": {"r²SCAN+rVV10": 0.04}}, {"quantity": "reaction energy", "definition": "The energy of the path's end less that of the reactants apart. It's negative where the step releases energy. The product is the minimum in which this path ends, and may not be the lowest.", "eV": {"r²SCAN+rVV10": -2.3, "HSE06-D3(BJ)": -2.35, "rev-vdW-DF2": -2.07, "RPBE": -1.73}, "agreement": "The slab's 3 methods with dispersion agree on the sign, and span 0.28 eV, or 12% of r²SCAN+rVV10's value. RPBE, without dispersion, has the same sign as r²SCAN+rVV10.", "zero_point_term_to_add_eV": {"r²SCAN+rVV10": 0.06}}], "rate_constants": {"about": "log₁₀ of rates in s⁻¹ over one saddle at one site, by harmonic transition-state theory. Each takes its method's energies, and r²SCAN+rVV10's quantum vibrations of the atoms that the zero-point terms cover, with those under 50 cm⁻¹ raised to that. The spread is that of the methods with dispersion. It isn't the whole error, since tunnelling, other paths, anharmonic motion and the other atoms' entropy are left out. None is given where a barrier is too low for the theory, or from a molecule that the method binds by under 3kT. They haven't been checked against measurements, and aren't rates of growth or etching.", "tables": [{"of": "From the gas over the saddle. It's for a free site and an ideal gas at 1 Torr, and holds while adsorbed molecules mostly desorb again. None is given where they would mostly fill the site.", "rates": [{"celsius": 400, "log10_per_second": {"r²SCAN+rVV10": 3.9, "HSE06-D3(BJ)": 4.2, "rev-vdW-DF2": 2.9, "RPBE": 0.6}, "spread_in_decades": 1.3}, {"celsius": 600, "log10_per_second": {"r²SCAN+rVV10": 3.7, "HSE06-D3(BJ)": 4.0, "rev-vdW-DF2": 3.0, "RPBE": 1.1}, "spread_in_decades": 1.0}, {"celsius": 800, "log10_per_second": {"r²SCAN+rVV10": 3.6, "HSE06-D3(BJ)": 3.8, "rev-vdW-DF2": 3.0, "RPBE": 1.5}, "spread_in_decades": 0.8}, {"celsius": 1000, "log10_per_second": {"r²SCAN+rVV10": 3.6, "HSE06-D3(BJ)": 3.8, "rev-vdW-DF2": 3.1, "RPBE": 1.8}, "spread_in_decades": 0.7}]}, {"of": "From the path's start over the saddle. The molecule can desorb instead, so this doesn't rank gases by how readily they react.", "rates": [{"celsius": 400, "log10_per_second": {"r²SCAN+rVV10": 10.7, "HSE06-D3(BJ)": 10.5, "rev-vdW-DF2": 10.1, "RPBE": null}, "spread_in_decades": 0.6}, {"celsius": 600, "log10_per_second": {"r²SCAN+rVV10": 10.9, "HSE06-D3(BJ)": 10.8, "rev-vdW-DF2": 10.5, "RPBE": null}, "spread_in_decades": 0.4}, {"celsius": 800, "log10_per_second": {"r²SCAN+rVV10": 11.1, "HSE06-D3(BJ)": 11.0, "rev-vdW-DF2": 10.8, "RPBE": null}, "spread_in_decades": 0.3}, {"celsius": 1000, "log10_per_second": {"r²SCAN+rVV10": 11.2, "HSE06-D3(BJ)": 11.2, "rev-vdW-DF2": null, "RPBE": null}}]}, {"of": "Backwards from the path's end over the saddle.", "rates": [{"celsius": 400, "log10_per_second": {"r²SCAN+rVV10": -3.0, "HSE06-D3(BJ)": -2.9, "rev-vdW-DF2": -2.1, "RPBE": -2.0}, "spread_in_decades": 0.9}, {"celsius": 600, "log10_per_second": {"r²SCAN+rVV10": 0.6, "HSE06-D3(BJ)": 0.6, "rev-vdW-DF2": 1.3, "RPBE": 1.4}, "spread_in_decades": 0.7}, {"celsius": 800, "log10_per_second": {"r²SCAN+rVV10": 2.8, "HSE06-D3(BJ)": 2.8, "rev-vdW-DF2": 3.4, "RPBE": 3.5}, "spread_in_decades": 0.6}, {"celsius": 1000, "log10_per_second": {"r²SCAN+rVV10": 4.4, "HSE06-D3(BJ)": 4.4, "rev-vdW-DF2": 4.8, "RPBE": 4.9}, "spread_in_decades": 0.4}]}]}, "notes": ["HSE06-D3(BJ)'s values are less sure, since the program warned of the surface before the step, the path's start, the saddle and the path's end (dispersion reference change)."], "states": {"about": "All of these are r²SCAN+rVV10's, unless a key names another method. An atom's number is its place in the cell, and a bonded neighbour is any atom within about 1.3 times the sum of the covalent radii, which at a saddle can be a mere contact. Energies count from the surface before the step, with any arriving gas far away. An imaginary wavenumber is from DFT's curvature along a direction that the optimiser's model gave, so its size is a lower limit. Stiff vibrations are the harmonic ones above 1300 cm⁻¹, of the atoms around the reacting bonds alone. Bader's charges are left out where their basins were doubtful, and on a slab with covalent bonds between like atoms, where their signs can mislead. Löwdin's are on another scale, and are too positive by the electrons that their orbitals miss, as their mean shows. A slab's gap and edges are those of the whole thin slab at its k-points, surface states and underside included, so they aren't the material's own. Those points omit Γ, so they can overstate even the slab's gap, and serve only to compare states. Where a molecule has no bound empty level, its LUMO is a state of its box. The dipole is the whole cell's, and is positive where its positive end is on top.", "in_order": [{"state": "the surface before the step", "is": "a minimum", "bonded_neighbours_Å": {"Si11": "Si12 2.33, Si27 2.38, Si23 2.38", "Si12": "Si11 2.33, Si24 2.37, Si28 2.39"}, "loewdin_charges_e": {"Si11": 0.22, "Si12": -0.13, "mean of all atoms": 0.04}, "gap_eV": {"r²SCAN+rVV10": 0.55, "HSE06-D3(BJ)": 0.94}, "band_edges_from_the_vacuum_eV": {"r²SCAN+rVV10": {"highest_filled": -5.27, "lowest_empty": -4.72}, "HSE06-D3(BJ)": {"highest_filled": -5.44, "lowest_empty": -4.5}}, "dipole_e_Å": -0.26}, {"state": "the arriving gas", "is": "a molecule of SiH₄", "lengths_Å": {"Si145–H146": 1.48}, "stiff_vibrations_per_cm": [2237, 2242, 2243, 2244], "bonded_neighbours_Å": {"Si145": "H148 1.48, H147 1.48, H146 1.48, H149 1.48", "H146": "Si145 1.48"}, "loewdin_charges_e": {"Si145": 0.56, "H146": -0.08, "mean of all atoms": 0.05}, "homo_lumo_gap_eV": {"r²SCAN+rVV10": 8.81, "HSE06-D3(BJ)": 9.0}}, {"state": "the path's start", "is": "a minimum", "energy_eV": -0.39, "lengths_Å": {"Si145–Si12": 3.63, "H146–Si11": 1.79, "Si145–H146": 1.55}, "stiff_vibrations_per_cm": [1846, 2233, 2276, 2298], "bonded_neighbours_Å": {"Si11": "H146 1.79, Si12 2.39, Si27 2.40, Si23 2.41", "Si12": "Si24 2.38, Si11 2.39, Si28 2.40", "Si145": "H148 1.47, H147 1.47, H149 1.48, H146 1.55", "H146": "Si145 1.55, Si11 1.79"}, "loewdin_charges_e": {"Si11": 0.22, "Si12": -0.19, "Si145": 0.67, "H146": -0.08, "mean of all atoms": 0.04}, "gap_eV": {"r²SCAN+rVV10": 0.6, "HSE06-D3(BJ)": 0.98}, "dipole_e_Å": 0.15}, {"state": "the saddle", "is": "a saddle", "energy_eV": -0.21, "lengths_Å": {"Si145–Si12": 2.83, "H146–Si11": 1.61, "Si145–H146": 1.7}, "angles_deg": {"H146–Si145–Si12": 82, "Si145–H146–Si11": 115}, "imaginary_wavenumber_per_cm": 155, "stiff_vibrations_per_cm": [1706, 2134, 2216, 2254], "bonded_neighbours_Å": {"Si11": "H146 1.61, Si12 2.39, Si27 2.40, Si23 2.42, Si145 2.79", "Si12": "Si24 2.37, Si28 2.38, Si11 2.39, Si145 2.83", "Si145": "H148 1.48, H147 1.48, H149 1.50, H146 1.70, Si11 2.79, Si12 2.83", "H146": "Si11 1.61, Si145 1.70"}, "loewdin_charges_e": {"Si11": 0.19, "Si12": -0.18, "Si145": 0.64, "H146": -0.04, "mean of all atoms": 0.04}, "gap_eV": {"r²SCAN+rVV10": 0.62, "HSE06-D3(BJ)": 1.0}, "dipole_e_Å": -0.03}, {"state": "the path's end", "is": "a minimum", "energy_eV": -2.3, "lengths_Å": {"Si145–Si12": 2.33, "H146–Si11": 1.49, "Si145–H146": 4.0}, "stiff_vibrations_per_cm": [2157, 2188, 2208, 2217], "bonded_neighbours_Å": {"Si11": "H146 1.49, Si12 2.40, Si27 2.40, Si23 2.42", "Si12": "Si145 2.33, Si24 2.35, Si28 2.36, Si11 2.40", "Si145": "H149 1.48, H147 1.49, H148 1.49, Si12 2.33", "H146": "Si11 1.49"}, "loewdin_charges_e": {"Si11": 0.14, "Si12": 0.02, "Si145": 0.42, "H146": -0.04, "mean of all atoms": 0.04}, "gap_eV": {"r²SCAN+rVV10": 0.63, "HSE06-D3(BJ)": 1.01}, "dipole_e_Å": -0.16}]}, "structures": {"about": "Positions in Å of the reacting groups and the atoms that hold them, with the vacuum along +z. The slab is periodic in its plane, so two bonded atoms may be printed a cell apart. The minima and saddles are r²SCAN+rVV10's.", "the path's start": "Si11 8.62 7.59 14.69; Si12 10.92 7.68 15.31; Si23 7.89 5.50 13.74; Si24 11.35 5.89 13.80; Si27 7.82 9.66 13.79; Si28 11.41 9.48 13.81; Si145 8.19 7.64 17.70; H146 7.70 7.71 16.23; H147 8.93 6.38 17.86; H148 9.00 8.85 17.96; H149 6.91 7.64 18.44", "the saddle": "Si11 8.54 7.59 14.75; Si12 10.88 7.69 15.20; Si23 7.89 5.49 13.73; Si24 11.36 5.85 13.78; Si27 7.81 9.68 13.79; Si28 11.42 9.53 13.79; Si145 9.20 7.61 17.47; H146 7.99 7.64 16.26; H147 9.82 6.29 17.66; H148 9.93 8.83 17.87; H149 7.96 7.61 18.31", "the path's end": "Si11 8.36 7.58 15.00; Si12 10.76 7.68 15.02; Si23 7.89 5.55 13.77; Si24 11.37 5.81 13.73; Si27 7.81 9.60 13.83; Si28 11.42 9.56 13.76; Si145 11.80 7.64 17.11; H146 7.86 7.59 16.40; H147 11.41 6.42 17.86; H148 13.27 7.61 16.89; H149 11.45 8.84 17.90"}, "run_times": ["relaxations with the learned potential PET-MAD and D3(BJ) (144 atoms): 85 s on 8 vCPUs (AMD EPYC).", "r²SCAN+rVV10 relaxation in our DFT code, with the learned potential PET-MAD choosing the steps, 6 runs (144 to 149 atoms): 59 to 94 s each on 16 vCPUs (AMD EPYC).", "r²SCAN+rVV10 single point in our DFT code, with a search for lower electronic states, 9 runs (144 to 149 atoms): 106 to 137 s each on 16 vCPUs (AMD EPYC).", "search for the step's paths with the learned potential PET-MAD and D3(BJ), 2 runs (149 to 163 atoms): 1,262 to 3,982 s each on 16 vCPUs (Intel Xeon).", "r²SCAN+rVV10 relaxation of a molecule in our DFT code, with the learned potential PET-MAD choosing the steps (5 atoms): 19 s on 8 vCPUs (AMD EPYC).", "r²SCAN+rVV10 single point of a molecule in our DFT code, with a search for lower electronic states (5 atoms): 20 s on 8 vCPUs (AMD EPYC).", "r²SCAN+rVV10 search for saddles and their ends in our DFT code, with the learned potential PET-MAD choosing the steps (149 atoms): 363 s on 16 vCPUs (AMD EPYC).", "rev-vdW-DF2 single point of a molecule in our DFT code, with a search for lower electronic states (5 atoms): 10 s on 8 vCPUs (AMD EPYC).", "RPBE single point of a molecule in our DFT code, with a search for lower electronic states (5 atoms): 6 s on 8 vCPUs (AMD EPYC).", "HSE06-D3(BJ) single point of a molecule in our DFT code, with a search for lower electronic states (5 atoms): 15 s on 8 vCPUs (AMD EPYC).", "rev-vdW-DF2 single point in our DFT code, with a search for lower electronic states (144 atoms): 53 s on 16 vCPUs (AMD EPYC).", "RPBE single point in our DFT code, with a search for lower electronic states (144 atoms): 41 s on 16 vCPUs (AMD EPYC).", "HSE06-D3(BJ) single point in our DFT code, with a search for lower electronic states (144 atoms): 24 s on one H200.", "rev-vdW-DF2 single points on 3 structures in our DFT code, with a search for lower electronic states (149 atoms): 181 s on 16 vCPUs (AMD EPYC).", "RPBE single points on 3 structures in our DFT code, with a search for lower electronic states (149 atoms): 164 s on 16 vCPUs (AMD EPYC).", "HSE06-D3(BJ) single points on 3 structures in our DFT code, with a search for lower electronic states (149 atoms): 66 s on one H200.", "r²SCAN+rVV10 force constants by finite differences in our DFT code, 4 runs (144 to 149 atoms): 328 to 677 s each on 16 vCPUs (AMD EPYC).", "r²SCAN+rVV10 force constants by finite differences in our DFT code (5 atoms): 48 s on 8 vCPUs (AMD EPYC)."]}